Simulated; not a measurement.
{"formula": "Ca2PdO4", "space_group": "Pbam", "property": "point defect", "of": {"defect": "Ca vacancy"}, "method": {"name": "HSE06 supercell at one k-point, with the atoms held where r²SCAN left them after a search in PBEsol, and corrected for its size", "program": "VASP 6.6.1, with our DFT code for the band gap and the permittivities, and pydefect 0.10.1 for the correction", "known_error": "This sort of defect wasn't checked systematically, but donors' levels deeper than 0.1 eV were 0.3 eV from measured ones on average, and anion vacancies' 0.5 eV; it binds localised holes less deeply than our study in r²SCAN, by up to 2 eV in the widest gaps."}, "notes": ["Charges from +2 to −2 were calculated, in a supercell of 84 atoms whose images lie 11.0 Å apart. There, at one mean-value k-point, away from Γ, VASP relaxed 39 defect structures with PBEsol, and then, with r²SCAN, the best at each charge that the defect held. A relaxation stops, often at its first step in the second functional, once it is predicted to gain under 4 meV more in the first or 8 meV in the second, and that gain is counted. One that runs out of steps may have up to 50 meV left. The size correction (after Kumagai and Oba) uses a static permittivity of 11.3 to 13.7 by axis.", "At a charge of 0 or above, the vacancy's holes can bond the anions around it in many ways. So further starting structures brought those anions together, or moved one towards the empty site. The most promising new structures, if any, were also relaxed in r²SCAN, and count where it finds them clearly lower. A still lower one isn't ruled out.", "Only the nearest neighbours are listed, so longer bonds may be left out.", "In such a compound of Pd, HSE06's gap may be too wide as well as too narrow, and the levels' depths err with it."], "caution": "Some of these results are doubtful; see the notes after them.", "structure": {"cell": {"a": 5.756, "b": 9.422, "c": 3.204}, "sites": [["Ca", "4g", 0.0825, 0.3151, 0], ["Pd", "2b", 0, 0, 0.5], ["O", "4g", 0.213, 0.0488, 0], ["O", "4h", 0.1334, 0.8029, 0.5]], "relaxed_in": "r²SCAN", "starting_structure": "a calculated one from the Open Quantum Materials Database"}, "values": {"host_band_gap_eV": 2.44, "stable_charges": [0, -1, -2], "transition_levels": [{"charges": "0/-1", "above_valence_band_eV": 0.42, "below_conduction_band_eV": 2.02}, {"charges": "-1/-2", "above_valence_band_eV": 0.97, "below_conduction_band_eV": 1.47}]}, "ground_state": {"method": "r²SCAN", "program": "our DFT code", "energy_above_hull_meV_per_atom": 0, "magnetic_order": "none"}, "notes_on_the_results": {"notes": ["VASP then ran HSE06 on three of the defect's structures and on the perfect cell, with the atoms held. Those are the states that were stable in r²SCAN or might become so, and the hybrid hasn't tested any other charge. The valence-band top is the perfect cell's highest level, moved by r²SCAN's step from its k-point to the true top, and the gap of 2.4 eV is HSE06's by our DFT code.", "As the Fermi level rises through the gap, the defect's charge goes from 0 to −1, then −2. (0/−1) lies 0.42 eV above the valence-band top and 2.02 eV below the conduction-band bottom. (−1/−2) lies 0.97 eV above the valence-band top and 1.47 eV below the conduction-band bottom. No positive state was found to be stable in the gap.", "Counting from the valence-band top, the study from r²SCAN's energies, in the same gap, has (0/−1) unsettled at 0.23 eV; (−1/−2) at 0.97 eV. That study's energy at a charge of −1 isn't plain r²SCAN's, whose self-interaction tends to spread a carrier. The trapped hole's energy is taken from its orbital, as calculated in the same structure without that carrier.", "At a charge of −2, its 7 nearest O (at first 2.29 to 2.62 Å away) move about 0.1 Å outwards. At a charge of −1, with one unpaired electron and 59% of the atoms' spin on one O, its 7 nearest O (at first 2.29 to 2.62 Å away) move about 0.1 Å outwards. At a charge of 0, one O atom nearby moves 1.1 Å towards the site, and then has 1 O at 1.46 Å.", "At a charge of 0, HSE06 leaves a force of 1.2 eV/Å, net of any in the perfect cell, on an atom, so that state might gain up to some tenths of an eV by relaxing. With self-interaction taken out, the study in r²SCAN traps a hole 0.97 eV from the valence-band top, at a charge of −1. Methods can differ by half an eV or more on such a carrier, even on one structure.", "The remaining notes are on the crystal's structure and ground state.", "In our tests on compounds of Rh, Ir, Pd, Pt or Au with oxygen or a halogen, so narrow a gap in r²SCAN was typically 45 to 65% narrower than HSE06's, which may itself be too wide."]}, "run_times": {"this_property": ["Our DFT code, r²SCAN single point (14 atoms, 60 k-points): 8 s on 4 vCPUs (AMD EPYC).", "Our DFT code, HSE06 single point with band energies (14 atoms, 135 k-points, bands at 3 k-points): 88 s on 16 vCPUs (AMD EPYC).", "Our DFT code, r²SCAN single point with band energies (14 atoms, 135 k-points, bands at 4 k-points): 10 s on 4 vCPUs (AMD EPYC).", "Our DFT code, r²SCAN DFPT Γ-point phonons, permittivity and Born charges with their ground state (14 atoms, 120 k-points, further k-points of its own for the field's response): 54 s on 16 vCPUs (AMD EPYC).", "pydefect, finite-size charge corrections, 39 runs: 2 to 3 s each on 4 vCPUs, summing to 83 s.", "Its runs, timed or not, include those on the perfect crystal, and the semilocal search for the defect's structures."]}}